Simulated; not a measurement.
{"formula": "C16H16ClNO4", "space_group": "Cc", "property": "point defect", "of": {"defect": "H vacancy", "site": ["H", "4a", 0.2418, 0.2839, 0.2629]}, "method": {"name": "r²SCAN+rVV10 supercell at one k-point, searched from several starting structures in PBEsol, corrected for its size, and set against HSE06's band edges", "program": "VASP 6.6.1, with our DFT code for the band edges and the permittivity, and pydefect 0.10.1 for the correction"}, "notes": ["The remaining notes are on the crystal's structure and ground state.", "In a crystal of molecules, the gap in r²SCAN+rVV10 was typically 35 to 45% narrower than by G₀W₀ in our tests."], "caution": "Some of these results are doubtful; see the notes after them.", "values": {"stable_charges": null, "transition_levels": null, "formation_energy_with_fermi_level_at_valence_band_top_eV": null, "formation_energy_with_fermi_level_in_mid_gap_eV": null}, "structure": {"cell": {"a": 9.145, "b": 25.448, "c": 6.933, "beta": 111.34}, "sites": [["C", "4a", 0, 0.0474, 0], ["C", "4a", -0.0075, 0.3973, 0.7584], ["C", "4a", -0.0087, 0.3526, 0.8731], ["C", "4a", 0.0536, 0.1504, 0.1468], ["C", "4a", 0.0496, 0.2449, 0.0765], ["C", "4a", 0.0852, 0.1075, 0.2801], ["C", "4a", 0.0858, 0.201, 0.2282], ["C", "4a", 0.1329, 0.4238, 0.7943], ["C", "4a", 0.131, 0.334, 0.0208], ["C", "4a", 0.1445, 0.1156, 0.4947], ["C", "4a", 0.1478, 0.2095, 0.4417], ["C", "4a", 0.1762, 0.1665, 0.5753], ["C", "4a", 0.272, 0.4064, 0.9435], ["C", "4a", 0.2709, 0.3612, 0.0545], ["C", "4a", 0.3137, 0.0479, 0.6662], ["C", "4a", 0.2986, 0.2194, 0.869], ["H", "4a", 0.0083, 0.1453, -0.019], ["H", "4a", 0.0742, 0.0647, 0.9237], ["H", "4a", 0.1709, 0.249, 0.5027], ["H", "4a", 0.2418, 0.2839, 0.2629], ["H", "4a", 0.209, 0.25, 0.8272], ["H", "4a", 0.3142, 0.0137, 0.7605], ["H", "4a", 0.3244, 0.0356, 0.5214], ["H", "4a", 0.3469, 0.2144, 0.0363], ["H", "4a", 0.3802, 0.4276, 0.9711], ["H", "4a", 0.3798, 0.3461, 0.1657], ["H", "4a", 0.4111, 0.074, 0.7502], ["H", "4a", 0.3921, 0.2303, 0.8142], ["H", "4a", 0.3808, 0.437, 0.4321], ["H", "4a", 0.3844, 0.0889, 0.1412], ["H", "4a", 0.3821, 0.1676, 0.3474], ["H", "4a", 0.4986, 0.495, 0.4822], ["O", "4a", 0.0632, 0.0568, 0.2185], ["O", "4a", 0.1664, 0.0741, 0.6263], ["O", "4a", 0.2336, 0.1698, 0.7843], ["O", "4a", 0.4478, 0.2594, 0.4016], ["N", "4a", 0.1378, 0.2891, 0.1421], ["Cl", "4a", 0.1372, 0.4792, 0.6494]], "relaxed_in": "r²SCAN+rVV10", "starting_structure": "a measured one from the Crystallography Open Database"}, "ground_state": {"method": "r²SCAN+rVV10", "program": "our DFT code", "energy_above_hull_meV_per_atom": 265, "magnetic_order": "none"}, "notes_on_the_results": {"notes": ["Charges from +3 to −1 were calculated, in a supercell of 152 atoms whose images lie 9.1 Å apart. There, at one mean-value k-point, away from Γ, VASP relaxed ten defect structures with PBEsol, and then, with r²SCAN+rVV10, the best at each charge that the defect held. A relaxation stops, often at its first step in the second functional, once it is predicted to gain under 4 meV more in the first or 8 meV in the second, and that gain is counted. One that runs out of steps may have up to 50 meV left. The size correction (after Kumagai and Oba) uses a static permittivity of 2.8 to 3.8 by axis. Of three sites it is on the one that is lowest at a charge of +1, by 0.46 and 0.67 eV in PBEsol. Its other charges were started only there, and on another site its levels may differ. Of the 16 sites that H has, only three were calculated.", "The band edges are HSE06's, by our DFT code, 4.0 eV apart. Aligned by the mean electrostatic potential, HSE06's valence-band top lies 0.43 eV below r²SCAN+rVV10's, and its conduction-band bottom 0.36 eV above r²SCAN+rVV10's, whose gap is 3.18 eV with the supercell's settings. Unless it is said below, a deep level stays put while those edges move, so its depth changes by that edge's shift.", "The defect's levels aren't settled, since at a charge of +3 and +2 the whole cell rearranged.", "The study goes on without counting those runs of the defect, so none of the numbers below is settled. That leaves no calculated state at a charge of +3 and +2, though one there may be stable. It may lie far lower, so any formation energy below may be far too high, and any charge beyond those that were calculated is a guess. As the Fermi level rises through the gap, the defect's charge goes from 0 to −1. (0/−1) lies 1.54 eV above the valence-band top and 2.43 eV below the conduction-band bottom. But one of the defect's orbitals is on the border between those that move with their band edge and those that don't, which leaves its acceptor level (between 1.11 and 1.54 eV above the valence-band top) and its deepest level (between 1.11 and 1.54 eV from the nearer band edge) unsettled.", "At a charge of 0, with one unpaired electron and 50% of the atoms' spin on one N and two C, its nearest N (at first 1.02 Å away) moves about 0.2 Å outwards. At a charge of −1, its nearest N (at first 1.02 Å away) moves about 0.3 Å outwards.", "Formation energy, not settled: 1.70 eV with the Fermi level in mid-gap (2.15 eV at the valence-band top and −0.28 eV at the conduction-band bottom), with a chemical potential, counted from the element at 0 K, of −0.32 eV for H, in equilibrium with elemental C and solid CH₄ from the Materials Project. By these energies the crystal can't form from Cl₂, H₂, N₂ and O₂ at 1000 K and 1 bar (−1.20 eV for Cl, −0.71 eV for H, −1.03 eV for N and −1.10 eV for O), so, of the growths that its competing phases allow, the one that needs the least of those gases is taken, whether or not it is the best. Where the energy is below zero, the defect would form until it had moved the Fermi level. These energies put the crystal 265 meV per atom above its competing phases of other formulas, so it is taken as level with them, which narrows the chemical potentials' range or fixes them.", "At a charge of 0 the defect can capture an electron from the conduction-band bottom, which frees 2.43 eV. Its luminescence isn't settled, since its level (0/−1) turns on whether one of its orbitals moves with a band edge, which is in doubt, so these numbers are only for information. The atoms then move, by 4.1 amu^½ Å in mass-weighted distance, and give 0.40 eV to phonons, so the emission peaks at 2.03 eV. Of that relaxation, 0.10 eV is the correction for the cell's size, mostly for the ions' polarisation beyond it. The motion and its forces are only those within the cell. By the forces that set off that motion, the phonons' mean energy is 130 meV, and so the Huang–Rhys factor is 3.1. That makes the band 0.54 eV wide at half its height in the cold, and 0.54 eV at 300 K. The two states' parabolas cross 2.6 eV up, which is the classical barrier to capture without light. Any error in HSE06's gap passes into these energies.", "At a charge of +3 and +2 at least one starting structure didn't settle, or rearranged the whole cell, and is left out."], "on_the_method": {"known_error": "This sort of defect wasn't checked systematically, but donors' levels deeper than 0.1 eV were 0.4 eV from measured ones on average, and anion vacancies' 0.6 eV; formation energies were 0.5 eV off for Schottky and Frenkel pairs, nearly all in halides, and a like calculation of neutral oxygen vacancies was 0.8 eV off."}}, "run_times": {"this_property": ["Our DFT code, r²SCAN single point, 2 runs (76 atoms): 19 s (15 k-points) and 37 s (48 k-points) on 16 vCPUs (Intel Xeon).", "Our DFT code, r²SCAN single point with band energies, 3 runs (76 atoms): from 22 s (40 k-points, bands at 4 k-points) to 80 s (15 k-points, bands at 55 k-points) on 16 vCPUs, summing to 2.9 min.", "Our DFT code, HSE06 single point with band energies (76 atoms, 6 k-points, bands at 6 k-points): 6.5 min on 16 vCPUs (Intel Xeon).", "Our DFT code, r²SCAN DFPT Γ-point phonons, permittivity and Born charges with their ground state (76 atoms, 15 k-points, further k-points of its own for the field's response): 6.4 min on 16 vCPUs (Intel Xeon).", "pydefect, finite-size charge corrections, 12 runs: 1 to 4 s each on 4 vCPUs (AMD EPYC), summing to 29 s.", "Its runs, timed or not, include those on the perfect crystal, and any on an element, but not those behind its hull of competing phases."]}}